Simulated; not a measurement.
{"step": "Al(CH3CH(CH2)CH3)2(dmap)* → Al(CH3CH(CH2)CH3)2* + dmap*", "abbreviations": {"CH3CH(CH2)CH3": "isobutyl, C4H9", "dmap": "1-dimethylamino-2-propoxide, C5H12NO"}, "face": "Ni₂Al₃(10-11)", "about": "Part of a network of reactions for the thermal atomic layer deposition of Ni2Al3 on itself. The slab was cut from the crystal at rev-vdW-DF2's lattice (a = 4.023, c = 4.895 Å), and is 8.5 Å thick, with its lowest 56% of atoms held and Al outermost. In rev-vdW-DF2 it had the lowest surface energy of 27 endings of 9 low-index faces that aren't polar, each in its smallest cell, at chemical potentials midway between those of the film's equilibria with its two neighbouring solids. In rev-vdW-DF2's tests of this slab with Cl, CO and an adatom, a finer k-mesh than the energies' moved an energy of adsorption by up to 0.01 eV (0.9%), a wider cell (where the site was the same) by 0.01 eV (0.9%), and more held layers by 0.04 eV (2.9%), where the percentages are of those energies' mean size.", "method": "Plane-wave PAW DFT in our DFT code. rev-vdW-DF2 made the structures and vibrations, from starts that learned potentials proposed, and r²SCAN+rVV10, optB88-vdW and RPBE are single points on those structures. optB88-vdW is close kin to rev-vdW-DF2, so their agreement shows little, and RPBE has no dispersion, so it binds large fragments too weakly. A star marks what is adsorbed. Each fragment is alone in its cell on a clean face, where a film that grows is crowded and rough. Energies are electronic, with no zero-point energy unless they say so. The slab is Al96Ni48, with its lowest 80 atoms held, in a cell of 1.93 nm² by 27.5 Å, with a dipole correction. Its k-mesh is 2×2 shifted for structures and 3×3 for energies, which are extrapolated from a Gaussian smearing of 0.2 eV. Each energy had a search for lower electronic states. rev-vdW-DF2's also tested for a magnet, and the other methods have spin only where it found one. Wavenumbers are with the slab held still, so by the reduced mass the stretch of a bond to one of its atoms is too low, by up to about half where that atom is much the lighter. Reactants and products are each at their lowest found, and apart, from runs that aren't among those timed here. Free molecules and solids were relaxed in rev-vdW-DF2 too, in cells and meshes of their own, and each method has one cutoff for them and the slab. Atoms count as bonded within 1.22 times the sum of their covalent radii plus 0.1 Å, and hollows of different stacking aren't told apart.", "search": "The learned potential PET-MAD began 32 scans, and refined the lowest, which it also tried at 24 other places. Another learned potential climbed from 32 copies of the lowest tops. A second search began from a low pose of Al(CH3CH(CH2)CH3)2(dmap)* that DFT had relaxed. DFT tried 6 of the lowest paths, and a lower one may exist. Moves between sites and conformers are taken to be faster than the step. One calculator jumped between all these structures, which is the likely cause of any warning on its trajectory's energy.", "known_errors": ["Against 15 barriers of small molecules on Ru, Rh, Ir and NiAl, derived from measurements (three are those of functionals that match molecular beams, one of them RPBE), the mean absolute error was 0.41 eV (46% of the mean size) in rev-vdW-DF2, 0.50 (55%) in r²SCAN+rVV10, 0.35 (39%) in optB88-vdW and 0.16 (18%) in RPBE. On average rev-vdW-DF2 put the 7 from the gas 0.56 eV (77%) too low, the 5 splittings on the surface 0.29 eV (31%) too low and the 3 recombinations 0.28 eV (22%) too high. In rev-vdW-DF2, 29 differences between them of over 0.2 eV (0.87 on average) were 58% off, and 86% had the right sign. So rev-vdW-DF2 missed our pass mark (0.2 eV and 25%, with differences under 50% off and 85% right in sign). RPBE met it. Trends between faces are barely tested. No measured case had a halogen, a precursor or a large ligand, or was on Mo or a silicide.", "In all 26 whole reactions that were checked against tabulated enthalpies (of metal halides, carbonyls and RuO₄), all four methods put the way from the gaseous precursor to the film too far uphill, by a mean 1.6 to 1.9 eV a molecule (47% to 57% of the mean size). Their spread doesn't show this error, and how it's shared among the steps is unknown.", "A random 162 steps were searched again on PET-MAD alone, about three times as hard and from another seed. In rev-vdW-DF2 its top was over 0.1 eV lower (about 14% of a typical barrier) in 24, and that much higher in 11. Only 10 of the lower ones were converged saddles that lead to the products, and those were at most 0.5 eV lower.", "As a test of the program alone, VASP made r²SCAN+rVV10 single points on the same structures for 1099 steps of smaller fragments without spin. Its barriers differed from our DFT code's by a mean 0.004 eV (0.6% of their mean size), and by at most 0.03."], "outcome": "The top is a saddle that was converged on DFT's forces, with a negative curvature along its mode. DFT relaxations from its two sides gave the structures before and after it. Those could stop at 0.05 eV/Å, so either may be a shelf and no true minimum.", "reaction_energy_eV": {"rev-vdW-DF2": 0.18, "r²SCAN+rVV10": 0.1, "optB88-vdW": 0.3, "RPBE": -0.11, "range": "0.41 eV, 238% of their mean size (0.20 eV without RPBE)", "signs": "differ, but only by RPBE's"}, "in_rev-vdW-DF2": {"apart": {"Al(CH3CH(CH2)CH3)2(dmap)*": "Al to 2 Al; O to 1 Al; N to 1 Al", "Al(CH3CH(CH2)CH3)2*": "Al to 4 Al; C to 1 Al", "dmap*": "O to 2 Al; N to 1 Al"}, "along_the_path": {"before": {"eV_against_the_top_on_the_structures_mesh": -0.44, "parting_Al1–O34_Å": 1.92, "bonded": "Al to 2 Al; O to 1 Al; N to 1 Al"}, "top": {"eV_against_the_top_on_the_structures_mesh": 0.0, "parting_Al1–O34_Å": 2.79, "bonded": "Al to 2 Al; O to 2 Al; N to 1 Al"}, "after": {"eV_against_the_top_on_the_structures_mesh": -0.52, "parting_Al1–O34_Å": 4.35, "bonded": "Al to 4 Al; O to 2 Al; N to 1 Al"}}, "at_the_top": {"bonds_to_the_slab_Å": {"Al1–Al(s)": [2.58, 3.07], "O34–Al(s)": [2.01, 2.02], "N38–Al(s)": [2.27]}, "own_bonds_Å": {"Al1–C2": 2.02, "C2–C5": 1.54, "C5–C7": 1.53, "C5–C11": 1.53, "Al1–C15": 2.0, "C15–C18": 1.54, "C18–C20": 1.53, "C18–C24": 1.53, "C28–C32": 1.52, "C32–O34": 1.45, "C32–C35": 1.53, "C35–N38": 1.5, "N38–C39": 1.48, "N38–C43": 1.49}, "bader_charge_e": -1.38, "bader_charges_e": {"Al1": 1.28, "C2": -0.68, "C5": 0.08, "C7": 0.02, "C11": 0.02, "C15": -0.65, "C18": 0.08, "C20": 0.01, "C24": 0.02, "C28": 0.02, "C32": 0.45, "O34": -1.4, "C35": 0.27, "N38": -1.08, "C39": 0.27, "C43": 0.28}, "work_function_eV": {"clean": 3.88, "with_it": 3.24}, "largest_move_of_a_slab_atom_Å": 0.3, "wavenumbers_cm-1": "50i 37 40 50 58 60 69 75 79 90 102 104 128 139 157 164 188 188 195 218 229 237 244 259 268 270 280 298 314 319 339 349 372 377 410 412 429 440 460 528 545 573 587 600 649 797 801 815 831 890 892 906 910 928 930 936 939 972 975 990 994 1030 1034 1042 1072 1089 1121 1136 1139 1142 1150 1154 1162 1178 1179 1211 1263 1277 1283 1289 1291 1299 1323 1340 1341 1356 1359 1361 1364 1380 1381 1382 1407 1421 1424 1425 1426 1429 1432 1434 1437 1439 1442 1444 1445 1447 1448 1449 2760 2772 2787 2849 2883 2890 2894 2894 2898 2906 2906 2915 2918 2923 2935 2938 2954 2963 2969 2975 2977 2980 2982 2988 2993 2994 2998 3007 3021 3030", "structure_Å": "Al1 0.00 0.00 2.36; C2 -1.82 -0.67 2.93; H3 -2.66 -0.40 2.25; H4 -2.03 -0.08 3.84; C5 -1.93 -2.16 3.29; H6 -1.71 -2.75 2.38; C7 -0.90 -2.58 4.34; H8 0.13 -2.43 3.98; H9 -1.01 -3.64 4.61; H10 -1.02 -1.98 5.26; C11 -3.35 -2.53 3.72; H12 -3.45 -3.62 3.91; H13 -3.63 -2.00 4.65; H14 -4.09 -2.26 2.95; C15 1.21 0.58 3.85; H16 1.08 1.67 3.97; H17 0.85 0.13 4.80; C18 2.70 0.28 3.66; H19 2.99 0.64 2.64; C20 2.98 -1.23 3.69; H21 2.70 -1.65 4.67; H22 4.05 -1.44 3.53; H23 2.40 -1.76 2.92; C24 3.58 1.02 4.66; H25 3.43 2.11 4.59; H26 4.65 0.82 4.49; H27 3.34 0.71 5.69; C28 -2.00 2.80 3.84; H29 -2.88 2.22 3.53; H30 -1.30 2.12 4.36; H31 -2.33 3.57 4.56; C32 -1.35 3.45 2.64; H33 -2.08 4.16 2.20; O34 -1.07 2.47 1.61; C35 -0.08 4.24 2.98; H36 0.04 4.33 4.08; H37 0.81 3.70 2.61; N38 -0.05 5.62 2.41; C39 1.28 6.19 2.74; H40 1.42 6.23 3.84; H41 1.36 7.21 2.33; H42 2.07 5.56 2.31; C43 -1.07 6.46 3.10; H44 -0.90 6.43 4.19; H45 -2.08 6.10 2.86; H46 -0.98 7.49 2.74; Al(s) 0.96 0.12 -0.03; Al(s) -1.64 -0.69 -0.15; Al(s) 0.26 2.71 0.12; Al(s) -2.45 2.31 0.14; Al(s) -0.39 5.69 0.17"}}, "notes": ["Whatever has over nine atoms other than H is in a wider cell than the rest. Each energy is taken against its own cell's clean slab.", "No barrier was sought between the gas and its adsorbed state."], "run_times": ["a search for a fragment's poses with the learned potential PET-MAD (190 atoms): 1,907 s on 16 vCPUs (Intel Xeon).", "a search for a step's saddles with the learned potential PET-MAD, 2 runs (190 atoms): 2,561 to 5,159 s each on 16 vCPUs (AMD EPYC 9755, Intel Xeon).", "rev-vdW-DF2 search for a saddle and its ends in our DFT code, with the learned potential PET-MAD choosing the steps, 3 runs (190 atoms): 964 to 4,950 s each on 16 vCPUs (AMD EPYC, AMD EPYC 9755).", "rev-vdW-DF2 relaxation of a slab in our DFT code (144 atoms): 128 s on 16 vCPUs (Intel Xeon).", "rev-vdW-DF2 single point on a slab in our DFT code, with a search for lower electronic states, 2 runs (144 atoms): 99 to 707 s each on 16 vCPUs (AMD EPYC, Intel Xeon).", "r²SCAN+rVV10 single point on a slab in our DFT code, with a search for lower electronic states, 2 runs (144 to 190 atoms): 380 to 892 s each on 16 vCPUs (AMD EPYC 9755, Intel Xeon).", "optB88-vdW single point on a slab in our DFT code, with a search for lower electronic states, 2 runs (144 to 190 atoms): 102 to 251 s each on 16 vCPUs (AMD EPYC, AMD EPYC 9755).", "RPBE single point on a slab in our DFT code, with a search for lower electronic states, 2 runs (144 to 190 atoms): 76 to 241 s each on 16 vCPUs (AMD EPYC, AMD EPYC 9755).", "searches for saddles and their ends with a learned potential, and not DFT (190 atoms): 32 s on one shared H100.", "a run of our DFT code that needed more memory (190 atoms): 756 s on 16 vCPUs (AMD EPYC 9755).", "rev-vdW-DF2 single point on a slab in our DFT code, with a search for lower electronic states (190 atoms): 871 s on 32 vCPUs (AMD EPYC 9755).", "rev-vdW-DF2 force constants of an adsorbate by finite differences in our DFT code, 8 runs (190 atoms): 1,881 to 4,203 s each on 16 vCPUs (AMD EPYC 9755, Intel Xeon 6975P-C, Intel Xeon Platinum 8259CL, Intel Xeon Platinum 8488C)."]}